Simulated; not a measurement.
{"formula": "PdSi", "space_group": "Pnma", "property": "surface energy and work function", "of": {"face": "(0 0 1)", "termination": "Si, with Pd at 0.73 Å beneath it as cut"}, "method": {"name": "r²SCAN on a slab", "program": "dft", "known_error": "In our r²SCAN tests, work functions were 0.2 eV too low on average and up to 0.7 (37 faces of 16 crystals), and five elements' mean surface energies within 21% of measurement; compounds' are untested."}, "notes": ["The surface stress is rough: in our test on one face of a metal, it went from 0.8 to 1.9 N/m with the mesh and the thickness.", "The cut breaks 20.8 Pd–Si (2.44 to 2.53 Å) and 10.4 Pd–Pd (2.91 Å) bonds per nm², for the two new faces together.", "The slab is bare and stoichiometric. A learned potential (PET-OMat) chose its cut and starting positions, from which r²SCAN relaxed it. A reconstruction may have been missed, and no other thickness was tried."], "structure": {"cell": {"a": 5.582, "b": 3.45, "c": 6.132}, "sites": [["Pd", "4c", 0.0029, 0.25, 0.1912], ["Si", "4c", 0.1761, 0.25, 0.5723]], "relaxed_in": "r²SCAN", "starting_structure": "a measured one from the Crystallography Open Database", "slab": {"atoms": 48, "thickness_A": 18.4, "surface_cell": {"a": 5.58, "b": 6.9, "gamma": 90.0}}}, "values": {"surface_energy_J_per_m2": 1.46, "work_function_eV": 4.75, "tensile_surface_stress_averaged_over_directions_N_per_m": -0.5, "outer_atoms_move_out_from_slab_middle_A": {"Si": -0.13}}, "ground_state": {"method": "r²SCAN", "program": "dft", "energy_above_hull_meV_per_atom": 2, "magnetic_order": "none"}, "notes_on_the_results": {"notes": ["Relaxing forms new Si–Si bonds of 2.50 Å, and doubles the face's cell."]}, "run_times": {"this_property": ["The learned potential PET-OMat, screening and relaxations of candidate slabs, 3 runs (at most 112 atoms): from 37 s (1 face) to 3.4 min (14 faces) on 16 vCPUs (AMD EPYC), summing to 4.8 min.", "r²SCAN relaxation in a fixed cell, 3 runs (cell with vacuum): from 74 s (24 atoms, 66 k-points, 5 steps) to 5.0 min (48 atoms, 42 k-points, 7 steps) on 16 vCPUs (AMD EPYC), summing to 8.2 min.", "r²SCAN single point, 6 runs: from 6 s (8 atoms, 1,728 k-points) to 81 s (48 atoms, 80 k-points, cell with vacuum) on 16 vCPUs (AMD EPYC), summing to 2.9 min.", "Together these used 4.2 vCPU-hours.", "These runs were for 3 cuts of its faces together."]}}